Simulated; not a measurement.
{"formula": "LaMnRhSi2", "space_group": "I-4m2", "property": "plasma frequency and Fermi velocity", "method": {"name": "r²SCAN", "program": "The DFT code and BoltzTraP2 26.3.1", "known_error": "In our tests on 28 metals, its plasma frequencies missed the measured ones by 13% in the median and were mostly too high, most of all in the magnets Fe and FeSn, at 1.7 and 2.6 times the measured."}, "notes": ["BoltzTraP2 interpolated the bands from 314 irreducible k-points. The sums over the Fermi surface are at 300 K, without spin–orbit coupling, averaged over magnetic domains. The plasma frequency is Drude's, unscreened. All electrons are taken to have one mean free path λ, which isn't calculated. Correlations that make electrons heavier are left out.", "These are the figures of the magnetic order that is given, and can change much with that order.", "The remaining notes are on the crystal's structure and ground state.", "r²SCAN can give a metal moments that are too large, or that the real one lacks, and can choose the wrong order."], "caution": "The crystal's structure or ground state is in some doubt; see the notes after the results.", "values": {"plasma_frequency_eV": 2.12, "rms_fermi_velocity_1e5_m_per_s": 2.69, "resistivity_times_mean_free_path_1e-16_ohm_m2": 32.3, "lowest_plasma_frequency_eV": 2.05, "highest_plasma_frequency_eV": 2.25, "resistivity_times_mean_free_path_along_best_axis_1e-16_ohm_m2": 26.3, "resistivity_times_mean_free_path_along_worst_axis_1e-16_ohm_m2": 36.4}, "structure": {"cell": {"a": 4.113, "c": 10.518}, "sites": [["La", "2a", 0, 0, 0], ["Mn", "2c", 0, 0.5, 0.25], ["Rh", "2d", 0, 0.5, 0.75], ["Si", "4e", 0, 0, 0.3786]], "relaxed_in": "r²SCAN", "starting_structure": "a calculated one, made by putting other elements into a structure from the Materials Project or the Crystallography Open Database and relaxing it with the learned potential PET-OMat"}, "ground_state": {"method": "r²SCAN", "program": "dft", "energy_above_hull_meV_per_atom": 0, "magnetic_order": "antiferromagnetic"}, "notes_on_the_results": {"notes": ["The plasma frequency is 2.05 eV in the ab plane and 2.25 along c, with a root mean square of 2.12. On their own k-mesh, these sums have 0.42 states per eV and atom at the Fermi level.", "The resistivity times λ is 36.4 × 10⁻¹⁶ Ω m² in the ab plane and 26.3 along c, with a harmonic mean of 32.3.", "The remaining notes are on the crystal's structure and ground state.", "In its magnetic order, a distortion shifts atoms by up to 0.01 Å, which is averaged out in the structure that is given."]}, "run_times": {"this_property": ["r²SCAN single point with band energies, 3 runs (10 atoms, 525 k-points, spin-polarised): from 33 s (bands at 134 k-points) to 57 s (bands at 314 k-points) on 16 vCPUs (AMD EPYC), summing to 2.4 min.", "BoltzTraP2, band interpolation and Boltzmann transport, 2 runs (10 atoms, 10 bands): 2 s (134 irreducible k-points) and 3 s (314 irreducible k-points) on 4 vCPUs (AMD EPYC).", "Together these used 39 vCPU-minutes."]}}